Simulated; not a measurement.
{"formula": "CuAlGeS4", "space_group": "I-4", "property": "dielectric response", "method": {"name": "r²SCAN perturbation theory, at 0 K", "program": "dft", "known_error": "In our tests against measurements, in r²SCAN, electronic permittivities over 5, in transition metals' compounds, were typically 16% too high (12 crystals), and static ones under 20 in those compounds were 13% off (10, mostly measured at room temperature)."}, "notes": ["Our six compounds of Cu had electronic permittivities 15 to 38% too high.", "The indices and the reflectance, at normal incidence, hold well below the gap and above the vibrations, and the polarisability is by Clausius and Mossotti's relation. A single permittivity is a mean over directions, and the single index and the reflectance follow from the mean electronic permittivity. The principal indices are listed lowest first, and the birefringence is their spread.", "Tensors have x along a and y in the plane of a and b, and a Born tensor is that of the atom at its site's listed position, with a row for each direction of the field.", "The listed frequencies are harmonic, at Γ and transverse, with each degenerate set given once. Stability away from Γ wasn't calculated.", "The static permittivity is for a cell that keeps its shape, so it leaves out any part from a piezoelectric strain.", "The remaining notes are on the crystal's structure and ground state.", "r²SCAN puts Cu's and Ag's filled d levels too high, so such a compound's gap is typically 0.6 to 1.1 eV too narrow, and can close."], "caution": "Some of these results are doubtful; see the notes after them.", "values": {"static_permittivity": 8.29, "electronic_permittivity": 6.12, "ionic_permittivity": 2.18, "refractive_index": 2.47, "principal_refractive_indices": [2.447, 2.447, 2.526], "birefringence": 0.079, "reflectance_below_the_gap": 0.18, "electronic_polarisability_Å3_per_formula_unit": 21.5, "static_permittivity_tensor": [[7.84, 0, 0], [0, 7.84, 0], [0, 0, 9.21]], "electronic_permittivity_tensor": [[5.99, 0, 0], [0, 5.99, 0], [0, 0, 6.38]], "born_charges_e": [{"site": "Cu", "mean": 0.57, "tensor": [[0.64, -0.21, 0], [0.21, 0.64, 0], [0, 0, 0.43]]}, {"site": "Al", "mean": 2.67, "tensor": [[2.72, -0.77, 0], [0.77, 2.72, 0], [0, 0, 2.56]]}, {"site": "Ge", "mean": 2.96, "tensor": [[2.65, -0.01, 0], [0.01, 2.65, 0], [0, 0, 3.59]]}, {"site": "S", "mean": -1.55, "tensor": [[-1.2, 0.18, 0.02], [-0.32, -1.81, 0.76], [-0.01, 0.8, -1.65]]}], "infrared_active_frequencies_cm-1": [97, 120, 168, 194, 229, 267, 369, 384, 429, 436], "permittivity_that_each_adds": [0.08, 0.05, 0.04, 0.36, 0.17, 0.05, 0.22, 0.4, 0.54, 0.25], "other_optical_frequencies_cm-1": [226, 316, 369], "highest_polar_longitudinal_frequency_cm-1": 468}, "structure": {"cell": {"a": 5.338, "c": 10.031}, "sites": [["Cu", "2a", 0, 0, 0], ["Al", "2b", 0, 0, 0.5], ["Ge", "2c", 0, 0.5, 0.25], ["S", "8g", 0.2452, 0.2498, 0.3719]], "relaxed_in": "r²SCAN", "starting_structure": "a calculated one, made by putting other elements into a structure from the Materials Project or the Crystallography Open Database and relaxing it with the learned potential PET-OMat"}, "ground_state": {"method": "r²SCAN", "program": "dft", "energy_above_hull_meV_per_atom": 0, "magnetic_order": "none"}, "notes_on_the_results": {"notes": ["The k-mesh may be coarse for the vibrations. It wasn't refined further, since a small error in their forces would change the static permittivity by under 4%.", "Of the 2.18 that the ions add to the mean permittivity, 0.54 comes from the vibration at 429 cm⁻¹ (kinetic energy 59% Al and 41% S), 0.40 from that at 384 cm⁻¹ (69% S and 30% Ge) and 0.36 from that at 194 cm⁻¹ (61% S and 35% Ge). The polar vibrations' mean frequency, weighted by what each adds and taken over inverse squares, is 277 cm⁻¹. That leaves out those under 120 cm⁻¹, which together add only 0.08.", "The lowest optical vibration's kinetic energy is 55% Cu, 30% S and 14% Ge, and the highest one's 52% Al and 48% S."]}, "run_times": {"this_property": ["r²SCAN DFPT Γ-point phonons, permittivity and Born charges with their ground state (7 atoms, 5×5×5 k-mesh, further k-points of its own for the field's response): 20 s on 16 vCPUs (AMD EPYC)."]}}